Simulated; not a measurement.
{"formula": "Zr2Co", "space_group": "Cmcm", "property": "optical response and colour of a metal", "method": {"name": "r²SCAN", "program": "dft", "known_error": "In our tests on 21 metals, its reflectance near 633 nm missed the measured one by 4 percentage points in the median, but by 19 to 28 in copper, TiN and AuAl₂, and in an earlier test by 38 in VN."}, "notes": ["The spectrum is that of independent particles, without local fields or spin–orbit coupling. The free electrons' damping isn't calculated, but taken as 0.1 eV. The transitions between bands are smeared by 0.1 eV, and their lifetimes, which would smooth peaks and dips, are left out.", "A reflectance is a flat surface's at normal incidence, and the colour is that of its mirror reflection in daylight. They and ε are means over polarisations. The film is free-standing and has that mean ε, and the sunlight is AM1.5G. The sphere is far smaller than the wavelength, and a value for a range is a mean over photon energy.", "The lowest plasmon is taken as the first energy at which ε₁ rises through zero with an ε₂ under 2, or under 5 if that zero is sharp. The strongest peak of energy loss can lie far higher. Over 8 eV ε₁ often grazes zero, so the plasmon can be many eV wide, and another zero could have counted. Its energy hasn't been tested against measurement.", "The remaining notes are on the crystal's structure and ground state.", "r²SCAN puts the magnetic metals Cr, Fe and Co too low in energy beside many of their compounds, so one that has been made can seem unstable, most of all where that element is among its competing phases."], "caution": "The crystal's structure or ground state is in some doubt; see the notes after the results.", "structure": {"cell": {"a": 3.331, "b": 10.927, "c": 6.217}, "sites": [["Zr", "4a", 0, 0, 0], ["Zr", "4c", 0, 0.2875, 0.25], ["Co", "4c", 0, 0.6149, 0.25]], "relaxed_in": "r²SCAN", "starting_structure": "a calculated one from the Alexandria database"}, "values": {"unscreened_plasma_energy_of_free_electrons_eV": 3.86, "least_unscreened_plasma_energy_over_polarisations_eV": 3.25, "polarisation_of_plasmon_and_onset": "along a", "lowest_plasmon_eV": 16.76, "interband_onset_eV": null, "reflectance_percent": {"450 nm": 55, "550 nm": 57, "633 nm": 56, "650 nm": 57}, "permittivity_at_633_nm": {"ε1": 0.95, "ε2": 25}, "interband_ε2": {"0.5 eV": 68, "0.75 eV": 42, "1 eV": 35, "1.25 eV": 31, "1.5 eV": 31, "2 eV": 24, "3 eV": 19, "5 eV": 9.5}, "colour_CIELAB": {"L*": 80, "a*": -2, "b*": 2, "C*": 2}, "sunlight_absorbed_by_an_opaque_piece_percent": 40, "daylight_through_a_10_nm_film_percent": 17, "width_of_hyperbolic_range_eV": 0.0, "absorption_of_a_small_sphere_in_water_um2_per_um3": {"400 to 700 nm": 12, "700 to 1350 nm": 4.3}, "mean_interband_ε2_from_800_to_2500_nm": 38}, "ground_state": {"method": "r²SCAN", "program": "dft", "energy_above_hull_meV_per_atom": 66, "magnetic_order": "none"}, "notes_on_the_results": {"notes": ["The free electrons' plasma energy is 3.86 eV (4.8 along a, 3.3 along b and 3.4 along c). The plasmon is given for light polarised along a, where the crystal conducts best. That polarisation's ε₁ first rises through zero at 1.29 eV, but with an ε₂ of 31 that is too damped to count as a plasmon. The lowest zero that is sharp, or has little loss, is the plasmon at 16.76 eV.", "For light polarised along a, the ε₂ of the transitions between bands is already over 1 at 0.3 eV, the lowest energy that is looked at, so no onset is given. A clear window, in which it stays under 1 just above the plasmon, is looked for only where the plasmon lies under 5 eV.", "At 633 nm, by axis, ε is −2.9 + 27i along a, 0.17 + 23i along b and 5.5 + 23i along c. Depending on the polarisation, it reflects 60% along a, 56% along b and 53% along c, a contrast of 8 points by the unrounded values.", "The absorption of a small sphere of it in water has no strong, clear peak between 0.5 and 5 eV, but rises to 55 μm² per μm³ by 5 eV. The sphere's plasmon needs ε₁ near −3.5 and a small ε₂.", "From 1.53 eV to 2.28 eV, ε₁ is negative for one polarisation and positive for another, and that is the widest of several such stretches. But to count as hyperbolic it has to be larger in size than ε₂ in both, and no such range is 0.05 eV wide. Within that stretch it comes nearest at 1.92 eV, where ε is −3.4 + 28i along a, −0.74 + 24i along b and 4.9 + 23i along c.", "The remaining notes are on the crystal's structure and ground state.", "Another structure of this formula, a measured one (COD 1524514) in space group I4/mcm, lies 14 meV per atom below the crystal."]}, "run_times": {"this_property": ["r²SCAN single point with independent-particle optics (6 atoms, 540 k-points, 270-point k-mesh for the optics, 108 bands, k·p interpolation between the k-points): 1.9 min on 4 vCPUs (Intel Xeon)."]}}